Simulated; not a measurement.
{"fragment": "Si3H8", "formula": "Si3H8", "covered_by": "Si*, 14 in the cell, or 13.4 a nm²", "face": "δ-Ni₂Si(100)", "about": "Part of a network of reactions for the thermal atomic layer deposition of Ni2Si on itself. The slab was cut from the crystal at rev-vdW-DF2's lattice (a = 5.016, b = 3.715, c = 7.040 Å), and is 6.9 Å thick, with its lowest 44% of atoms held and Ni outermost. In rev-vdW-DF2 it had the lowest surface energy, by only 1 to 3%, of 57 endings of 9 low-index faces that aren't polar, each in its smallest cell, at chemical potentials midway between those of the film's equilibria with its two neighbouring solids. In rev-vdW-DF2's tests of this slab with Cl, CO and an adatom, a finer k-mesh than the energies' moved an energy of adsorption by up to 0.007 eV (0.5%), a wider cell (where the site was the same) by 0.009 eV (0.7%), and more held layers by 0.07 eV (5.0%), where the percentages are of those energies' mean size. The film is taken to be this form of the crystal, though it may grow in another, or be amorphous.", "method": "Plane-wave PAW DFT in our DFT code. rev-vdW-DF2 made the structures and vibrations, from starts that learned potentials proposed, and r²SCAN+rVV10, optB88-vdW and RPBE are single points on those structures. optB88-vdW is close kin to rev-vdW-DF2, so their agreement shows little. RPBE has no dispersion, so it binds large fragments too weakly, to the slab and to each other. A star marks what is adsorbed. Energies are electronic, with no zero-point energy unless they say so. PET-MAD ran with D3 dispersion. The slab is Ni48Si24, with its lowest 32 atoms held, in a cell of 1.05 nm² by 27.5 Å, with a dipole correction. Its k-mesh is 2×2 shifted for structures and 3×3 for energies, which are extrapolated from a Gaussian smearing of 0.2 eV. Each energy had a search for lower electronic states. rev-vdW-DF2's also tested for a magnet, and the other methods have spin only where it found one. In a bond or a structure the slab's atoms are marked (s) and the layer's (l), and z is from the slab's highest atom under the layer alone. Atoms count as bonded within 1.22 times the sum of their covalent radii plus 0.1 Å, and hollows of different stacking aren't told apart. Wavenumbers are with the slab held still, so by the reduced mass the stretch of a bond to one of its atoms is too low, by up to about half where that atom is much the lighter. The layer is held still too, so the stretch of a heavy atom's bond to one of its light atoms can be several times too low. The layer serves as the surface. Its atoms stay near their places in the lowest arrangement found in which all touch the slab, and none of the slab's moves by over about 1.8 Å. Each energy is taken against that layer alone. Whatever the equation names is added to the whole layer. Whether such a layer would form, or last at a process's temperature, isn't tested here.", "the_layer_alone_in_rev-vdW-DF2": {"copies_by_their_bonds": {"Si to 2 Ni": 4, "Si to 3 Ni and 2 Si": 4, "Si to 2 Ni and 1 Si": 2, "Si to 3 Ni and 1 Si": 2, "Si to 1 Ni": 2}, "contacts_of_bonding_length_between_copies": {"Si–Si": 18}}, "known_errors": ["Against 9 binding energies of H, O and small molecules on Ru, Rh and Ir, derived from measurements, the mean absolute error was 0.33 eV (29% of the mean size) in rev-vdW-DF2, 0.49 (43%) in r²SCAN+rVV10, 0.33 (29%) in optB88-vdW and 0.29 (25%) in RPBE. In rev-vdW-DF2, all of them were too strong. RPBE's error is mostly that of NH₃ and two alkanes, which it binds too weakly or not at all. In rev-vdW-DF2, 7 differences between them of over 0.2 eV (0.61 on average) were 25% off, and 100% had the right sign. So rev-vdW-DF2 missed our pass mark (0.2 eV and 25%, with differences under 50% off and 85% right in sign). Trends between faces are barely tested. No measured case had a halogen, a precursor or a large ligand, or was on Mo or a compound.", "That check is of clean faces. Among spectators only two values were checked, water's binding among O on Ru and CO's barrier to burning among O on Rh (with 0.44 of a layer, against the measured 0.5), and the mean absolute error was 0.18 eV (20% of the mean size) in rev-vdW-DF2, 0.33 (37%) in r²SCAN+rVV10, 0.18 (21%) in optB88-vdW and 0.27 (30%) in RPBE. These are too few for a pass.", "A lower arrangement may exist. A fragment that is no step's reactant has seldom had such a start.", "Of 161 random states and tops on covered faces, a search twice as long from another seed found one lower by over 0.1 eV for 29 (18%), by 1.12 eV at most, and only a higher one for 25. It found one for 1 of the 2 that had none.", "In 14 random cases with no spin in the narrower cells, VASP's r²SCAN+rVV10 gave the saddles' heights over their two ends within 0.008 eV of this program's on average (1.0% of their mean size), and 0.04 eV at worst."], "search": "The learned potential PET-MAD relaxed 112 starts, and then 64 changes to the lowest. The starts brought the free molecule down onto the layer, so a lower form may lie behind a barrier. Another learned potential relaxed the lowest again, with more starts. DFT relaxed 5 of the proposed structures.", "reaction": "Si3H8(g) → Si3H8*", "its_energy_eV": {"covered": {"rev-vdW-DF2": -0.62, "r²SCAN+rVV10": -0.59, "optB88-vdW": -0.72, "RPBE": 0.34, "range": "1.06 eV, 187% of their mean size (0.13 eV without RPBE)", "signs": "differ, but only by RPBE's"}, "clean": {"rev-vdW-DF2": -3.5, "r²SCAN+rVV10": -3.94, "optB88-vdW": -3.22, "RPBE": -2.22}}, "rise_from_the_clean_face_eV": {"rev-vdW-DF2": 2.88, "r²SCAN+rVV10": 3.35, "optB88-vdW": 2.5, "RPBE": 2.56, "range": "0.85 eV, 30% of their mean size (0.85 eV without RPBE)", "signs": "agree"}, "in_rev-vdW-DF2": {"bonded": "no bond to the slab", "bonded_on_the_clean_face": "Si to 1 Ni and 1 Si; Si to 2 Ni (×2); H to 1 Ni (×3)", "bonds_to_the_slab_Å": "none, and the nearest contact is 2.94 Å", "own_bonds_Å": {"Si1–H2": 1.5, "Si1–H3": 1.5, "Si1–H4": 1.49, "Si1–Si5": 2.35, "Si5–H6": 1.5, "Si5–H7": 1.5, "Si5–Si8": 2.35, "Si8–H9": 1.5, "Si8–H10": 1.49, "Si8–H11": 1.5}, "bader_charge_e": -0.05, "bader_charges_e": {"Si1": 1.96, "Si5": 1.22, "Si8": 1.96}, "work_function_eV": {"the_layer_alone": 4.92, "with_it": 4.79}, "wavenumbers_cm-1": "35 42 53 57 67 97 107 133 137 328 371 408 426 449 539 558 668 673 832 842 882 903 909 912 917 2084 2114 2126 2130 2145 2149 2155 2158", "structure_Å": "Si1 0.00 0.00 4.89; H2 -0.54 1.18 4.13; H3 0.05 0.34 6.34; H4 -0.93 -1.15 4.70; Si5 2.16 -0.55 4.15; H6 2.21 -0.49 2.65; H7 3.14 0.49 4.63; Si8 2.83 -2.68 4.88; H9 3.18 -2.61 6.34; H10 1.73 -3.67 4.70; H11 4.03 -3.15 4.13"}, "notes": ["Si3H8* is bound differently on the clean face (Si to 1 Ni and 1 Si; Si to 2 Ni (×2); H to 1 Ni (×3)), so the two faces' values are of unlike states."], "doubts": ["Some of these results are doubtful; see the notes after them."], "notes_on_the_results": {"doubts": ["On PET-MAD 71 of 112 starts of Si3H8* on the clean face broke up, so it may split as it lands. Its state is only the lowest that stayed whole."]}, "run_times": ["a search for a fragment's layers with the learned potential PET-MAD (97 atoms): 3,870 s on 16 vCPUs (AMD EPYC).", "anneals by molecular dynamics, and relaxations with a learned potential, and not DFT (86 atoms): 100 s on one shared H100.", "relaxations with a learned potential, and not DFT, 2 runs (86 to 97 atoms): 1 to 25 s each on one shared H100.", "rev-vdW-DF2 relaxation of a slab in our DFT code, 9 runs (86 to 97 atoms): 56 to 772 s each on 16 vCPUs (AMD EPYC, Intel Xeon).", "rev-vdW-DF2 single point on a slab in our DFT code, with a search for lower electronic states, 4 runs (86 to 97 atoms): 29 to 706 s each on 16 vCPUs (AMD EPYC, Intel Xeon).", "a search for a fragment's poses with the learned potential PET-MAD (97 atoms): 1,136 s on 16 vCPUs (AMD EPYC).", "r²SCAN+rVV10 single point on a slab in our DFT code, with a search for lower electronic states, 2 runs (86 to 97 atoms): 136 to 289 s each on 16 vCPUs (AMD EPYC).", "optB88-vdW single point on a slab in our DFT code, with a search for lower electronic states, 2 runs (86 to 97 atoms): 109 to 258 s each on 16 vCPUs (Intel Xeon).", "RPBE single point on a slab in our DFT code, with a search for lower electronic states, 2 runs (86 to 97 atoms): 44 to 68 s each on 16 vCPUs (AMD EPYC, Intel Xeon).", "rev-vdW-DF2 force constants of an adsorbate by finite differences in our DFT code, 2 runs (97 atoms): 493 to 497 s each on 16 vCPUs (AMD EPYC)."]}